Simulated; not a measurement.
{"formula": "LaGaO3", "space_group": "Pnma", "property": "the electronic and static permittivities, Born charges and optical vibrations at Γ", "method": {"name": "the dielectric response, starting from the crystal as relaxed in r²SCAN+D4", "program": "our DFT code", "run_in": "r²SCAN+D4", "as_run": ["Our DFT code calculated the response to a field by perturbation theory in r²SCAN, and the vibrations at Γ from displacements in r²SCAN+D4, for the relaxed crystal."], "by_quantity": ["birefringence: r²SCAN, of the electrons alone, at long wavelengths; in size", "electronic permittivity: r²SCAN", "refractive index: r²SCAN, of the electrons alone, at long wavelengths"], "in_general": "Perturbation theory gives the electronic permittivity and, except in most magnets, the Born charges. Where it can't take the ground state's functional, another stands in. Harmonic vibrations give the ions' part. Against measurements, r²SCAN's electronic permittivity was typically 5% off (HSE06's 2%), at worst 31% high or 66% low, and the top frequency 3%. Across 120 crystals, r²SCAN's static permittivity was typically 4% off below 20, and 21% above. Our DFT code gives the electrons' response and force constants. A repeat uses VASP. Our own scripts take slopes where runs give only forces or Berry phases, impose symmetry and sum rules, find the modes, and apply Gonze and Lee's formulas."}, "notes": ["Our DFT code calculated the response to a field by perturbation theory in r²SCAN, and the vibrations at Γ from displacements in r²SCAN+D4, for the relaxed crystal."], "structure": {"cell": {"a": 5.485, "b": 7.76, "c": 5.511}, "sites": [["La", "4c", 0.0196, 0.25, 0.4948], ["Ga", "4a", 0, 0, 0], ["O", "4c", -0.0082, 0.25, 0.9307], ["O", "8d", 0.2269, 0.5371, 0.7274]], "relaxed_in": "r²SCAN+D4", "starting_structure": "a measured one from the Crystallography Open Database"}, "values": {"electronic_permittivity": "4.63 (in r²SCAN)", "static_permittivity": 26.4, "refractive_index": "2.152 (in r²SCAN)", "birefringence": "0.036 (in r²SCAN)", "lowest_optical_vibration_at_Γ_in_cm⁻¹": 64, "highest_vibration_at_Γ_without_the_longitudinal_shift_in_cm⁻¹": 717, "highest_vibration_at_Γ_with_the_longitudinal_shift_in_cm⁻¹": 717}, "notes_on_the_results": {"notes": ["Electronic permittivity ε∞, with the ions held: 4.59 along a, 4.57 along b and 4.73 along c, with a mean of 4.63. Well below the gap and above the vibrations, the mean gives a refractive index of 2.152, and the birefringence is 0.036.", "Born charges in e, as means over directions: La +4.30, Ga +3.33, O1 −2.55 (principal values −2.72, −2.68 and −2.24), O2 −2.54.", "Static permittivity, with the ions free and the cell held: 30.0 along a, 24.8 along b and 24.3 along c, with a mean of 26.4. Of the 21.7 that the ions add to the mean, 4.18 comes from the vibration at 151 cm⁻¹ (kinetic energy 45% La, 28% O and 26% Ga), 2.80 from that at 162 cm⁻¹ (44% La, 34% Ga and 22% O) and 2.47 from that at 171 cm⁻¹ (44% La, 35% Ga and 21% O). The lowest vibration that adds 0.1 or more is at 125 cm⁻¹ (76% La and 19% Ga), and adds 0.76. The polar vibrations' mean frequency, weighted by what each adds and taken over inverse squares, is 195 cm⁻¹.", "Optical vibrations at Γ, without the longitudinal shift, run from 64 to 717 cm⁻¹, and number 57. The lowest one's kinetic energy is 74% La and 26% O, and the highest one's 100% O. With the field that a long polar wave brings, the polar vibrations reach 665 cm⁻¹ at most, so the highest frequency is still the 717 of one that isn't polar."]}, "run_times": {"this_calculation": ["Our DFT code, r²SCAN+D4 finite-difference Γ-point phonons with their ground state (20 atoms, 36 k-points): 99 s on 16 vCPUs (Intel Xeon).", "Our DFT code, r²SCAN DFPT permittivity and Born charges with their ground state (20 atoms, 36 k-points, 144-point k-mesh for the field's response in a reduced basis): 93 s on 16 vCPUs (AMD EPYC).", "Together these used 51 vCPU-minutes."]}}